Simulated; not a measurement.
{"formula": "ZrFe6Ga6", "space_group": "Immm", "property": "electric field gradients and quadrupole couplings", "method": {"name": "r²SCAN", "program": "dft", "known_error": "In our tests on 74 crystals, none a known magnet or with a U, 83 quadrupole couplings lay typically 10% from the measured ones, but small ones can be far off, and in four salts with nearly degenerate d orbitals Fe's Mössbauer splittings were mostly 1.6 to 3 times too large."}, "notes": ["The gradients are for atoms at rest. Vzz is the tensor's principal value of largest size. A coupling is the size of eQVzz/h, for the isotope's tabulated quadrupole moment Q (Stone, IAEA, INDC(NDS)-0833, 2021). A site's number counts its element's sites in the structure's order.", "The gradients are those of the magnetic state, whose order, uneven filling of the orbitals or slight distortion can give a site a gradient or an asymmetry that the structure's symmetry forbids. Where it makes a site's atoms differ, the largest is given. An NQR line leaves out the hyperfine field of that order, which would split it.", "The remaining notes are on the crystal's structure and ground state.", "r²SCAN can give a metal moments that are too large, or that the real one lacks, and can choose the wrong order."], "caution": "Some of these results are doubtful; see the notes after them.", "values": {"sites": {"Zr": {"Vzz_1e21_V_per_m2": -3.54, "asymmetry": 0.23, "isotope": "91Zr", "quadrupole_coupling_size_MHz": 15.1, "highest_NQR_line_MHz": 4.47}, "Fe1": {"Vzz_1e21_V_per_m2": -6.84, "asymmetry": 0.67}, "Fe2": {"Vzz_1e21_V_per_m2": -6.3, "asymmetry": 0.59}, "Ga1": {"Vzz_1e21_V_per_m2": 5.71, "asymmetry": 0.25, "Vzz_axis": "along b (along its bonds to Ga and Zr)", "isotope": "69Ga", "quadrupole_coupling_size_MHz": 23.6, "highest_NQR_line_MHz": 11.9}, "Ga2": {"Vzz_1e21_V_per_m2": -11.2, "asymmetry": 0.79, "Vzz_axis": "along b", "isotope": "69Ga", "quadrupole_coupling_size_MHz": 46.2, "highest_NQR_line_MHz": 25.4}, "Ga3": {"Vzz_1e21_V_per_m2": -10.5, "asymmetry": 0.78, "Vzz_axis": "along b", "isotope": "69Ga", "quadrupole_coupling_size_MHz": 43.4, "highest_NQR_line_MHz": 23.8}}}, "structure": {"cell": {"a": 4.984, "b": 8.472, "c": 8.575}, "sites": [["Zr", "2a", 0, 0, 0], ["Fe", "4h", 0, 0.258, 0.5], ["Fe", "8k", 0.25, 0.25, 0.25], ["Ga", "4g", 0, 0.3308, 0], ["Ga", "4i", 0, 0, 0.3426], ["Ga", "4j", 0.5, 0, 0.1803]], "relaxed_in": "r²SCAN", "starting_structure": "a calculated one from the Materials Project"}, "ground_state": {"method": "r²SCAN", "program": "dft", "energy_above_hull_meV_per_atom": 0, "magnetic_order": "ferromagnetic"}, "notes_on_the_results": {"notes": ["By Löwdin's projections, Ga1's p orbital along the axis of Vzz holds 0.74 electrons, and the two across it 0.85 each on average; Ga2's p orbital along the axis of Vzz holds 1.01 electrons, and the two across it 0.71 each on average; Ga3's p orbital along the axis of Vzz holds 1.02 electrons, and the two across it 0.77 each on average. These counts move charge from anions to cations, so they compare only between sites with like neighbours, and to about 0.03 electron. In our tests such counts followed large changes of a gradient, but not always those of about 10%.", "At Zr, Fe1 and Fe2, a coarser mesh of k-points may change the gradient by up to a quarter, or by 0.04 × 10²¹ V/m² where it is small."]}, "run_times": {"this_property": ["r²SCAN single point with electric field gradients, 2 runs (13 atoms, spin-polarised): 34 s (500 k-points) and 72 s (1,215 k-points) on 16 vCPUs (AMD EPYC).", "r²SCAN single point (13 atoms, 576 k-points, spin-polarised): 42 s on 16 vCPUs (AMD EPYC).", "Together these used 39 vCPU-minutes."]}}